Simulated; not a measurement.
{"formula": "Ag6CuF8", "space_group": "C2/m", "property": "phonon spectrum", "method": {"name": "harmonic phonons by finite displacements in r²SCAN", "program": "Our DFT code for the forces and phonopy 4.13 for the interpolation, with our own scripts for the force constants and sums", "known_error": "In our tests of r²SCAN, 11 of 136 crystals with a measured structure had an imaginary mode, and in 7 crystals whose lowest mode was at 20i to 73i cm⁻¹, VASP's lay within 9 cm⁻¹ of it."}, "notes": ["The force constants are from frozen waves at 6 distinct wavevectors, on a superlattice that is at least 10 Å across.", "The zone's boundary is listed only where a wave doubles the cell.", "The dispersion's lines are in the reciprocal axes of the conventional cell, and run from Γ up to the wave that doubles the primitive cell. A point with * is interpolated, which is least sure for the lowest branches, and can make a real mode imaginary. Without the LO–TO splitting, its longitudinal modes may be too low at ζ = 0, and any interpolated point is less sure.", "A negative frequency is an imaginary one.", "Wavevectors q are in the reciprocal axes of the conventional cell. After ≡ comes the shortest equivalent one.", "The remaining notes are on the crystal's structure and ground state.", "r²SCAN can choose the wrong magnetic order, or give one to a crystal that really has none."], "caution": "Some of these results are doubtful; see the notes after them.", "structure": {"cell": {"a": 6.791, "b": 12.342, "c": 5.088, "beta": 93.37}, "sites": [["Ag", "4i", 0.3993, 0, 0.7382], ["Ag", "8j", 0.193, 0.2044, 0.2527], ["Cu", "2a", 0, 0, 0], ["F", "4h", 0, 0.3383, 0.5], ["F", "4i", 0.2324, 0, 0.2216], ["F", "8j", 0.1309, 0.1261, 0.7903]], "relaxed_in": "r²SCAN", "starting_structure": "a calculated one from the Alexandria database"}, "values": {"has_imaginary_modes": true, "most_imaginary_frequency_cm-1": -125, "most_imaginary_at": "q = (1, 0, 0) ≡ (0, 1, 0)", "highest_frequency_cm-1": 487, "optical_frequencies_at_gamma_cm-1": [-102, 34, 39, 39, 40, 52, 57, 63, 72, 75, 82, 85, 94, 96, 103, 108, 116, 128, 140, 141, 148, 149, 162, 177, 178, 210, 211, 212, 213, 220, 231, 233, 242, 252, 256, 277, 281, 297, 301, 319, 426, 466], "frequencies_at_zone_boundary_cm-1": {"q = (1, 0, 0) ≡ (0, 1, 0)": [-125, 24, 29, 35, 39, 40, 54, 62, 63, 67, 71, 72, 80, 81, 81, 89, 91, 107, 108, 117, 123, 136, 137, 145, 148, 161, 180, 188, 189, 194, 204, 209, 224, 228, 242, 248, 265, 275, 277, 287, 314, 320, 350, 426, 466], "q = (1/2, 1/2, 1/2)": [-111, 33, 38, 38, 48, 48, 52, 56, 57, 63, 70, 72, 77, 78, 86, 97, 109, 109, 110, 119, 121, 132, 139, 140, 158, 160, 171, 172, 176, 190, 196, 228, 231, 235, 249, 250, 267, 271, 281, 287, 294, 308, 314, 427, 468], "q = (1/2, 1/2, 0)": [-87, 25, 29, 35, 39, 41, 56, 58, 60, 63, 66, 70, 72, 76, 82, 92, 102, 109, 112, 117, 132, 138, 142, 146, 148, 151, 171, 175, 187, 197, 208, 210, 211, 236, 250, 263, 267, 275, 285, 293, 296, 304, 331, 422, 487], "q = (0, 0, 1/2)": [-84, 24, 25, 33, 36, 44, 57, 62, 68, 75, 77, 78, 80, 84, 84, 87, 94, 99, 108, 112, 125, 128, 136, 145, 149, 174, 175, 177, 184, 214, 216, 225, 232, 237, 244, 249, 259, 262, 267, 272, 293, 303, 321, 424, 473], "q = (1, 0, 1/2) ≡ (0, 1, 1/2)": [-75, 35, 37, 44, 46, 49, 51, 58, 62, 62, 68, 70, 77, 79, 85, 88, 99, 106, 108, 122, 129, 137, 142, 151, 152, 153, 168, 179, 184, 185, 206, 228, 230, 232, 234, 256, 261, 280, 285, 285, 287, 309, 314, 423, 472]}, "dispersion_cm-1": {"(ζ, 0, 0)": {"ζ = 0": [-102, 0, 0, 0, 34, 39, 39, 40, 52, 57, 63, 72, 75, 82, 85, 94, 96, 103, 108, 116, 128, 140, 141, 148, 149, 162, 177, 178, 210, 211, 212, 213, 220, 231, 233, 242, 252, 256, 277, 281, 297, 301, 319, 426, 466], "ζ = 1/2*": [-90, 21, 33, 38, 42, 46, 53, 57, 59, 63, 66, 69, 75, 76, 81, 90, 97, 109, 120, 122, 128, 129, 137, 146, 153, 157, 171, 180, 182, 196, 204, 210, 226, 227, 251, 257, 266, 274, 287, 292, 298, 311, 329, 422, 487], "ζ = 1": [-125, 24, 29, 35, 39, 40, 54, 62, 63, 67, 71, 72, 80, 81, 81, 89, 91, 107, 108, 117, 123, 136, 137, 145, 148, 161, 180, 188, 189, 194, 204, 209, 224, 228, 242, 248, 265, 275, 277, 287, 314, 320, 350, 426, 466]}, "(0, ζ, 0)": {"ζ = 0": [-102, 0, 0, 0, 34, 39, 39, 40, 52, 57, 63, 72, 75, 82, 85, 94, 96, 103, 108, 116, 128, 140, 141, 148, 149, 162, 177, 178, 210, 211, 212, 213, 220, 231, 233, 242, 252, 256, 277, 281, 297, 301, 319, 426, 466], "ζ = 1/2*": [-115, 17, 21, 32, 38, 41, 48, 50, 55, 58, 68, 70, 80, 81, 85, 88, 93, 99, 114, 118, 118, 138, 138, 149, 149, 162, 181, 185, 194, 199, 210, 210, 227, 238, 239, 241, 260, 268, 277, 277, 302, 308, 338, 426, 466], "ζ = 1": [-125, 24, 29, 35, 39, 40, 54, 62, 63, 67, 71, 72, 80, 81, 81, 89, 91, 107, 108, 117, 123, 136, 137, 145, 148, 161, 180, 188, 189, 194, 204, 209, 224, 228, 242, 248, 265, 275, 277, 287, 314, 320, 350, 426, 466]}, "(0, 0, ζ)": {"ζ = 0": [-102, 0, 0, 0, 34, 39, 39, 40, 52, 57, 63, 72, 75, 82, 85, 94, 96, 103, 108, 116, 128, 140, 141, 148, 149, 162, 177, 178, 210, 211, 212, 213, 220, 231, 233, 242, 252, 256, 277, 281, 297, 301, 319, 426, 466], "ζ = 1/4*": [-94, 11, 18, 35, 36, 43, 52, 55, 57, 58, 65, 74, 76, 84, 89, 93, 96, 103, 108, 109, 129, 133, 134, 148, 152, 171, 175, 178, 197, 203, 216, 226, 230, 231, 237, 246, 255, 259, 273, 278, 286, 311, 316, 425, 470], "ζ = 1/2": [-84, 24, 25, 33, 36, 44, 57, 62, 68, 75, 77, 78, 80, 84, 84, 87, 94, 99, 108, 112, 125, 128, 136, 145, 149, 174, 175, 177, 184, 214, 216, 225, 232, 237, 244, 249, 259, 262, 267, 272, 293, 303, 321, 424, 473]}}, "density_of_states": {"bin_width_cm-1": 25, "percent_of_modes": [2, 10, 14, 10, 8, 9, 6, 7, 5, 7, 7, 6, 4, 1, 0, 0, 1, 1, 1, 1], "percent_imaginary": 2.3}, "mean_frequency_cm-1": null, "zero_point_energy_meV_per_atom": null, "vibrational_entropy_J_per_K_mol_atoms": null, "isochoric_heat_capacity_J_per_K_mol_atoms": null}, "ground_state": {"method": "r²SCAN", "program": "our DFT code", "energy_above_hull_meV_per_atom": 50, "magnetic_order": "ferromagnetic", "kind_of_order_is_decided_in_this_method": false}, "notes_on_the_results": {"notes": ["No Born charges could be had, so the LO–TO splitting is left out near Γ, and the top of each band of modes may be too low. So may the highest frequency, and any gap between the bands may be too wide or not be real.", "There are imaginary modes at 6 of the 6 wavevectors that were calculated. The lowest calculated mode is 125i cm⁻¹ at the zone-boundary point q = (1, 0, 0) ≡ (0, 1, 0). It has 90% of its kinetic energy on F. F moves furthest. So the crystal would distort at 0 K, unless zero-point motion prevents it. Heat can make such a structure stable, which harmonic phonons can't show.", "The sums over the modes don't count as values, since they need every mode to be real. With every imaginary mode, which is 2.3% of all, taken as a real one of the same size, the sums over the zone give a mean frequency of 162 cm⁻¹, a zero-point energy of 30.2 meV per atom, and at 298 K an entropy of 37.8 and a heat capacity of 23.3 J/(K·mol of atoms). The lowest gap in the spectrum runs from 350 to 422 cm⁻¹.", "The forces are those of its calculated ferromagnetic order at 0 K.", "The remaining notes are on the crystal's structure and ground state.", "The crystal's relaxation began in space group P-31m with 15 atoms in the primitive cell, and didn't keep that symmetry.", "The magnetic order is undecided, since the lowest states are too close to rank with confidence.", "Without a U, the gap in r²SCAN of a compound with moments on an open d shell can be several times too narrow."]}, "run_times": {"this_property": ["Our DFT code, r²SCAN single point, 117 runs (spin-polarised): from 29 s (15 atoms, 256 k-points) to 4.6 min (30 atoms, 128 k-points) on 16 vCPUs (AMD EPYC), summing to 4.7 h.", "Our DFT code, PBEsol+U single point, 4 runs (15 atoms, spin-polarised): from 10 s (24 k-points, light settings) to 19 s (48 k-points) on 4 vCPUs (AMD EPYC), summing to 57 s.", "Our DFT code, PBEsol+U single point, 2 runs (15 atoms, 192 k-points, spin-polarised): 16 to 21 s each on 16 vCPUs (AMD EPYC).", "Our DFT code, PBEsol+U search for the lowest filling of the orbitals, 2 runs (15 atoms, 12 k-points, spin-polarised, light settings): 9 to 36 s each on 4 vCPUs (AMD EPYC).", "Our DFT code, PBEsol+U relaxation, 2 runs (15 atoms, spin-polarised): 13 s (96 k-points, 2 steps) and 67 s (192 k-points, 15 steps) on 16 vCPUs (AMD EPYC).", "Our DFT code, PBEsol+U single point with band energies, 2 runs (15 atoms, 192 k-points, spin-polarised): 16 s (bands at 15 k-points) and 30 s (bands at 189 k-points) on 16 vCPUs (AMD EPYC).", "phonopy, phonon spectrum and thermal properties from given force constants (15 atoms): 2 s on 4 vCPUs (AMD EPYC).", "phonopy, phonon density of states from given force constants (15 atoms): 2 s on 4 vCPUs (AMD EPYC).", "phonopy, phonon dispersion from given force constants (15 atoms): 2 s on 4 vCPUs (AMD EPYC).", "Together these used 77 vCPU-hours."]}}